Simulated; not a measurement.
{"material": "amorphous As₂₀Se₆₀Te₂₀", "nominal_atomic_percent": {"As": 20.0, "Se": 60.0, "Te": 20.0}, "how_its_cells_were_made": "A learned potential (a NEP) cooled 6 melts of about 100 atoms (starting temperature 1200 K) at 0.7 K/ps, under 0.3 GPa, and another, PET-MAD, annealed them. VASP, in r²SCAN+rVV10 without spin, then relaxed each glass's atoms and volume at 0 K. The melts were cooled under a load, which was chosen to bring six trial glasses near their measured densities. So fast a quench leaves more disorder than a real glass has, and the composition may really crystallise or unmix.", "cell": "Number 2 of 6. One cell's values scatter about the glass's.", "atoms_in_the_cell": {"As": 20, "Se": 60, "Te": 20}, "structure": {"method": "A learned potential's quench, last relaxed in r²SCAN+rVV10 by our DFT code.", "cubic_cell_side_angstrom": 14.498, "positions_angstrom": {"As": [[7.88, 5.58, 2.0], [4.09, 7.82, 12.22], [0.49, 11.69, 1.07], [2.55, 13.41, 3.28], [1.15, 5.68, 4.79], [5.84, 3.3, 3.65], [12.28, 0.36, 1.79], [14.04, 13.17, 8.39], [1.7, 4.89, 11.43], [10.3, 1.99, 14.05], [5.25, 10.62, 10.76], [8.84, 5.67, 8.21], [6.86, 0.11, 8.44], [11.13, 7.34, 1.67], [4.57, 7.46, 6.58], [5.6, 10.59, 4.87], [1.2, 0.42, 0.1], [10.34, 10.32, 0.84], [8.7, 1.03, 11.13], [11.63, 6.38, 9.83]], "Se": [[3.97, 9.8, 6.52], [7.69, 3.12, 2.01], [11.88, 5.51, 12.09], [7.45, 4.15, 9.52], [13.58, 0.94, 4.89], [4.06, 0.8, 6.26], [4.26, 10.43, 2.83], [2.52, 3.69, 4.99], [3.75, 8.01, 0.17], [13.61, 13.52, 0.04], [3.9, 2.19, 0.91], [0.92, 8.77, 3.27], [14.39, 4.93, 2.83], [2.4, 12.85, 14.4], [7.88, 12.07, 2.76], [7.08, 4.56, 5.32], [3.69, 4.8, 8.55], [0.77, 9.92, 14.01], [9.43, 7.42, 9.77], [2.06, 13.35, 5.59], [4.94, 5.32, 2.85], [11.75, 12.42, 8.63], [14.29, 3.8, 8.11], [11.41, 11.74, 12.49], [8.66, 13.13, 10.54], [6.89, 8.55, 4.83], [0.77, 7.06, 10.94], [12.42, 10.63, 2.04], [7.16, 12.82, 6.81], [0.77, 11.07, 8.63], [6.3, 8.74, 11.98], [10.25, 5.14, 1.58], [5.59, 11.88, 12.79], [12.32, 7.08, 6.89], [10.97, 1.26, 11.85], [14.37, 13.71, 10.71], [6.2, 7.78, 8.45], [6.23, 1.62, 6.68], [10.67, 8.33, 13.97], [0.08, 3.29, 10.36], [9.26, 3.5, 5.24], [2.69, 7.22, 3.68], [11.29, 6.29, 4.91], [8.98, 1.37, 8.74], [4.73, 2.15, 9.9], [12.41, 9.41, 6.67], [9.18, 1.4, 4.22], [7.03, 0.42, 14.0], [10.1, 14.47, 0.93], [9.31, 8.79, 2.47], [7.25, 6.36, 14.31], [1.43, 1.01, 2.46], [2.65, 6.83, 7.91], [3.08, 9.71, 11.09], [4.52, 3.44, 11.83], [10.87, 4.4, 8.67], [0.87, 4.28, 13.57], [4.84, 14.16, 3.56], [12.54, 2.36, 0.34], [12.09, 1.12, 6.71]], "Te": [[13.24, 7.64, 12.5], [1.98, 0.64, 10.35], [3.75, 13.05, 9.53], [0.07, 7.89, 0.98], [11.92, 10.51, 10.34], [13.96, 12.86, 4.93], [6.12, 8.33, 1.01], [5.71, 5.91, 10.15], [11.19, 12.44, 3.72], [10.06, 14.19, 5.98], [12.63, 4.17, 4.49], [8.75, 11.76, 12.64], [3.02, 4.61, 0.64], [5.68, 12.41, 1.77], [0.43, 9.93, 6.37], [2.15, 2.59, 7.33], [6.08, 2.74, 14.04], [5.19, 14.17, 11.65], [8.21, 10.78, 8.02], [9.05, 9.69, 5.66]]}}, "density": {"method": "The volume that VASP's r²SCAN+rVV10 gave after the learned potential's quench.", "known_error": "It was about 4% under the measured density in 32 chalcogenide glasses and films.", "g_per_cm3": 4.79}, "thermal_conductivity": {"method": "Calculated by the harmonic theory of Allen and Feldman, in r²SCAN+rVV10 without spin, by our plane-wave PAW DFT code. That relaxed the cell's atoms again at its volume, to 0.003 eV/Å, and found its force constants by perturbation theory, at 300 eV and Γ. They were interpolated to 4×4×4 wavevectors. The long-ranged forces of the Born charges are left out in this cell, where the filled and empty levels at that k-point, which may be a defect's, lie within 0.5 eV, and the levels there are smeared by 0.05 eV. A mode's diffusivity sums its couplings to the others by the heat flux, and we gave that sum's delta function a Gaussian's standard deviation of 0.33 meV, which is four spacings of the lower half of the modes. The modes have Bose–Einstein statistics, and the structure is frozen at every temperature. Anharmonicity, the long free paths of sound waves, any electrons' heat and a film's interfaces are left out.", "known_error": "It usually reads low, and it failed its check on changes. For about 35 chalcogenide glasses and films at room temperature, it gave a median of about 0.75 of the measured value, and 0.6 to 1.15 for eight in ten. Most bulk selenides read about 0.7, as did Ge₂Sb₂Te₅, the best-measured film, while one laboratory's films and two Te-rich glasses mostly read high. It followed the changes among bulk Ge–Ga–Se glasses, but among like tellurides it did worse than assuming none. Other temperatures are unchecked, and many such glasses soften or crystallise below 600 K.", "at_300_k_w_per_m_k": 0.144, "along_x_y_and_z_at_300_k_w_per_m_k": [0.147, 0.147, 0.139], "by_temperature_w_per_m_k": {"100 K": 0.134, "150 K": 0.14, "200 K": 0.143, "250 K": 0.144, "300 K": 0.144, "400 K": 0.145, "500 K": 0.145, "600 K": 0.145}}, "run_times": ["r²SCAN+rVV10 relaxation, perturbation theory and Allen–Feldman sums in our DFT code (100 atoms): 944 s on 16 vCPUs (AMD EPYC)."]}